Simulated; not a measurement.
{"formula": "Au8GaSb2", "space_group": "C2/m", "property": "Mössbauer parameters", "of": {"nucleus": "121Sb"}, "method": {"name": "r²SCAN", "program": "dft", "known_error": "In our tests its isomer shifts missed 16 measured ones by 0.5 mm/s on average, and its quadrupole couplings missed 83 measured ones of various elements, three of them Sb's, by 10% in the median."}, "notes": ["The parameters are for atoms at rest. Velocities are for the γ ray of 37.13 keV. The coupling is eQVzz, for the ground level's tabulated quadrupole moment Q of −543 mb (Stone, IAEA, INDC(NDS)-0833, 2021).", "The isomer shift is against InSb, from the density at the nucleus by a straight line that is fitted to the measured shifts of 16 sites. In our tests that line put InSb itself at +0.47 mm/s, and not at zero. How well it ranks similar crystals hasn't been tested.", "Spin–orbit coupling is left out, which can move the gradients at and beside Au and Sb. In our tests it moved some heavy elements' by next to nothing, and Bi's in Bi₂Se₃ by over half."], "values": {"sites": {"Sb": {"isomer_shift_mm_per_s": -1.91, "quadrupole_coupling_mm_per_s": 3.65, "Vzz_1e21_V_per_m2": -8.33, "asymmetry": 0.0, "Vzz_axis": "along c (towards a neighbouring Au)"}}}, "structure": {"cell": {"a": 18.418, "b": 3.739, "c": 6.653, "beta": 95.6}, "sites": [["Au", "4i", 0.0768, 0, 0.4583], ["Au", "4i", 0.1798, 0, 0.1772], ["Au", "4i", 0.3076, 0, 0.5058], ["Au", "4i", 0.4811, 0, 0.2588], ["Ga", "2a", 0, 0, 0], ["Sb", "4i", 0.3376, 0, 0.1116]], "relaxed_in": "r²SCAN", "starting_structure": "a calculated one from the Alexandria database"}, "ground_state": {"method": "r²SCAN", "program": "dft", "energy_above_hull_meV_per_atom": 69, "magnetic_order": "none"}, "notes_on_the_results": {"notes": ["By Löwdin's projections, Sb's valence shell holds 1.83 s and 3.35 p electrons, of which the p orbital along the axis of Vzz holds 1.19 electrons, and the two across it 1.08 each on average. These counts move charge from anions to cations, so they compare only between sites with like neighbours, and to about 0.03 electron. In our tests an imbalance of under 0.2 electron followed the gradient poorly. In a few test crystals an s electron was worth about −19 mm/s of shift, and a p electron +1."]}, "run_times": {"this_property": ["r²SCAN single point with electric field gradients, 2 runs (11 atoms): 16 s (864 k-points) and 30 s (392 k-points) on 16 vCPUs.", "r²SCAN single point (11 atoms, 392 k-points): 16 s on 16 vCPUs (AMD EPYC).", "Together these used 17 vCPU-minutes."]}}